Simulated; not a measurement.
{"formula": "Bi2V3S6", "space_group": "P6_3/mcm", "property": "electric field gradients and quadrupole couplings", "method": {"name": "r²SCAN", "program": "dft", "known_error": "In our tests on 74 crystals, none a known magnet or with a U, 83 quadrupole couplings lay typically 10% from the measured ones, but small ones can be far off, and in four salts with nearly degenerate d orbitals Fe's Mössbauer splittings were mostly 1.6 to 3 times too large."}, "notes": ["The gradients are for atoms at rest. Vzz is the tensor's principal value of largest size. A coupling is the size of eQVzz/h, for the isotope's tabulated quadrupole moment Q (Stone, IAEA, INDC(NDS)-0833, 2021, and for Bi arXiv:2503.19488). A site's number counts its element's sites in the structure's order. The gradients are calculated with harder PAW data than usual, which can change the gradients at elements other than Bi by about a tenth.", "Spin–orbit coupling is left out, which can move the gradients at and beside Bi. In our tests it moved some heavy elements' by next to nothing, and Bi's in Bi₂Se₃ by over half.", "The remaining notes are on the crystal's structure and ground state.", "Without a U, r²SCAN can turn an insulating sulfide or selenide with moments into a metal, as r²SCAN did GaV₄S₈ in our tests, though most such metals had no gap in HSE06 either.", "r²SCAN can give a metal moments that are too large, or that the real one lacks, and can choose the wrong order."], "caution": "Some of these results are doubtful; see the notes after them.", "values": {"sites": {"Bi": {"Vzz_1e21_V_per_m2": 81.9, "asymmetry": 0.01, "Vzz_axis": "along c (towards a neighbouring S)", "isotope": "209Bi", "quadrupole_coupling_size_MHz": 836, "highest_NQR_line_MHz": 139}, "V": {"Vzz_1e21_V_per_m2": -4.54, "asymmetry": 0.59, "isotope": "51V", "quadrupole_coupling_size_MHz": 5.7, "highest_NQR_line_MHz": 1.18}, "S1": {"Vzz_1e21_V_per_m2": -4.31, "asymmetry": 0.06, "isotope": "33S", "quadrupole_coupling_size_MHz": 7.23, "highest_NQR_line_MHz": 3.62}, "S2": {"Vzz_1e21_V_per_m2": 2.72, "asymmetry": 0.19, "isotope": "33S", "quadrupole_coupling_size_MHz": 4.56, "highest_NQR_line_MHz": 2.29}}}, "structure": {"cell": {"a": 5.619, "c": 16.94}, "sites": [["Bi", "4d", "1/3", "2/3", 0], ["V", "6g", 0.3219, 0, 0.25], ["S", "4e", 0, 0, 0.1616], ["S", "8h", "1/3", "2/3", 0.1666]], "relaxed_in": "r²SCAN", "starting_structure": "a guess, made by putting other elements into another crystal's structure, and relaxing or resizing it with learned potentials"}, "ground_state": {"method": "r²SCAN", "program": "dft", "energy_above_hull_meV_per_atom": 55, "magnetic_order": "antiferromagnetic"}, "notes_on_the_results": {"notes": ["Among the atoms of Bi, Vzz lies along 2 different directions.", "By Löwdin's projections, Bi's p orbital along the axis of Vzz holds 0.68 electrons, and the two across it 1.04 each on average. These counts move charge from anions to cations, so they compare only between sites with like neighbours, and to about 0.03 electron. In our tests such counts followed large changes of a gradient, but not always those of about 10%.", "At V, S1 and S2, a coarser mesh of k-points may change the gradient by up to a quarter, or by 0.04 × 10²¹ V/m² where it is small.", "The gradients are those of the magnetic state, whose order, uneven filling of the orbitals or slight distortion can give a site a gradient or an asymmetry that the structure's symmetry forbids. Where it makes a site's atoms differ, the largest is given. Vzz runs from −4.54 to +3.93 at V. An NQR line leaves out the hyperfine field of that order, which would split it.", "The remaining notes are on the crystal's structure and ground state.", "In its magnetic order, a distortion shifts atoms by up to 0.03 Å, which is averaged out in the structure that is given.", "Spin–orbit coupling takes the ground state's density of states at the Fermi level from 0.11 to 0.09 per eV per atom."]}, "run_times": {"this_property": ["r²SCAN single point with electric field gradients, 2 runs (44 atoms, spin-polarised, 800 eV cutoff): 4.2 min (60 k-points) and 10 min (112 k-points) on 16 vCPUs (AMD EPYC).", "r²SCAN single point (44 atoms, 150 k-points, spin-polarised): 5.2 min on 16 vCPUs (AMD EPYC).", "Together these used 5.2 vCPU-hours."]}}